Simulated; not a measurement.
{"series": "Capture at the levels of Ge_Al–Zr_Al in α-Al₂O₃", "what_changes": "the charge", "about": "These values are gathered from the members' own records, and the series may have further members that aren't given here. A pair of members is compared in the methods that have both. The methods disagree on it if two put it in opposite orders, each by more than any stated margin, and it's otherwise too close to tell if one is within that margin. Signs are counted likewise. A percentage is null where the mean size is within the margin. Agreement between methods doesn't show that they're right.", "quantities": [{"quantity": "the level above the valence band, in eV", "methods_and_checks": ["DFT, in supercells of 120 to 224 sites, with the screened hybrid HSE06, r²SCAN with 1/ε∞ of exact exchange (DD-r²SCAN), the middle-range hybrid HISS and plain r²SCAN. Each has its own band edges and its own curves, along the line between the two charges' minima. A small v is a vacancy. HSE06's levels passed their lab check, missing 55 measured ones, mostly in Si, Ge and GaN, by 0.13 eV on average (10% of the gap), while HISS's and r²SCAN's failed it. HSE06's differences within a host missed by 0.14 eV, nearly their own mean size, its only three in oxides were about 0.4 eV too shallow, and no gate oxide or silicon nitride was checked."], "members": [{"member": "(+1/0)", "note": "+1 is never the stable charge.", "HSE06": 4.1, "DD-r²SCAN": 5.2, "HISS": 4.72, "r²SCAN": 3.34}, {"member": "(0/-1)", "note": "Its own record has further notes.", "HSE06": 6.71, "DD-r²SCAN": 7.83, "HISS": 7.48, "r²SCAN": 5.85}, {"member": "(-1/-2)", "note": "Its own record has further notes.", "HSE06": 6.9, "DD-r²SCAN": 8.02, "HISS": 7.56, "r²SCAN": 6.19}], "agreement": {"margin": 0.03, "all methods": {"on_each_member's_sign": {"agree": 3, "disagree": 0}, "on_each_pair's_order": {"agree": 3, "disagree": 0}}, "DD-r²SCAN against HSE06": {"on_each_member's_sign": {"agree": 3, "disagree": 0}, "on_each_pair's_order": {"agree": 3, "disagree": 0}, "mean_difference": 1.11, "mean_absolute_difference_as_percent_of_the_mean_size": 18.9, "mean_absolute_difference_in_changes_between_members_as_percent_of_their_mean_size": 0.7}, "HISS against HSE06": {"on_each_member's_sign": {"agree": 3, "disagree": 0}, "on_each_pair's_order": {"agree": 3, "disagree": 0}, "mean_difference": 0.683, "mean_absolute_difference_as_percent_of_the_mean_size": 11.6, "mean_absolute_difference_in_changes_between_members_as_percent_of_their_mean_size": 5.4}, "r²SCAN against HSE06": {"on_each_member's_sign": {"agree": 3, "disagree": 0}, "on_each_pair's_order": {"agree": 3, "disagree": 0}, "mean_difference": -0.777, "mean_absolute_difference_as_percent_of_the_mean_size": 13.2, "mean_absolute_difference_in_changes_between_members_as_percent_of_their_mean_size": 5.4}}}, {"quantity": "the mean of the two charges' relaxation energies, in eV", "methods_and_checks": ["DFT, in supercells of 120 to 224 sites, with the screened hybrid HSE06, r²SCAN with 1/ε∞ of exact exchange (DD-r²SCAN), the middle-range hybrid HISS and plain r²SCAN. Each has its own band edges and its own curves, along the line between the two charges' minima. A small v is a vacancy. These missed their lab check: 20 in HSE06, mostly in GaN, were too large by 0.17 eV on average (53% of their mean), as an offset and not a factor, though changes within a host were good to 28%."], "members": [{"member": "(+1/0)", "note": "+1 is never the stable charge.", "HSE06": 1.68, "DD-r²SCAN": 1.8, "HISS": 1.81, "r²SCAN": 1.6}, {"member": "(0/-1)", "note": "Its own record has further notes.", "HSE06": 1.52, "DD-r²SCAN": 1.61, "HISS": 1.58, "r²SCAN": 1.54}, {"member": "(-1/-2)", "note": "Its own record has further notes.", "HSE06": 1.84, "DD-r²SCAN": 2.03, "HISS": 2.01, "r²SCAN": 1.77}], "agreement": {"margin": 0.03, "all methods": {"on_each_member's_sign": {"agree": 3, "disagree": 0}, "on_each_pair's_order": {"agree": 3, "disagree": 0}}, "DD-r²SCAN against HSE06": {"on_each_member's_sign": {"agree": 3, "disagree": 0}, "on_each_pair's_order": {"agree": 3, "disagree": 0}, "mean_difference": 0.133, "mean_absolute_difference_as_percent_of_the_mean_size": 7.9, "mean_absolute_difference_in_changes_between_members_as_percent_of_their_mean_size": 31.2}, "HISS against HSE06": {"on_each_member's_sign": {"agree": 3, "disagree": 0}, "on_each_pair's_order": {"agree": 3, "disagree": 0}, "mean_difference": 0.12, "mean_absolute_difference_as_percent_of_the_mean_size": 7.1, "mean_absolute_difference_in_changes_between_members_as_percent_of_their_mean_size": 34.4}, "r²SCAN against HSE06": {"on_each_member's_sign": {"agree": 3, "disagree": 0}, "on_each_pair's_order": {"agree": 3, "disagree": 0}, "mean_difference": -0.0433, "mean_absolute_difference_as_percent_of_the_mean_size": 3.4, "mean_absolute_difference_in_changes_between_members_as_percent_of_their_mean_size": 31.2}}}, {"quantity": "the classical barrier to capturing an electron, in eV, where the level is in the gap and the curves give one under 2.5", "methods_and_checks": ["DFT, in supercells of 120 to 224 sites, with the screened hybrid HSE06, r²SCAN with 1/ε∞ of exact exchange (DD-r²SCAN), the middle-range hybrid HISS and plain r²SCAN. Each has its own band edges and its own curves, along the line between the two charges' minima. A small v is a vacancy. These missed their lab check: half of 16 in HSE06 were 0.12 to 2.3 eV where the measured activation energy is under 0.09, so a high one doesn't show that the real capture is slow."], "members": [{"member": "(+1/0)", "note": "+1 is never the stable charge."}, {"member": "(0/-1)", "note": "Its own record has further notes. HSE06's, DD-r²SCAN's, HISS's and r²SCAN's rest on an extended curve.", "HSE06": 0.02, "DD-r²SCAN": 0.01, "HISS": 0.0, "r²SCAN": 0.03}, {"member": "(-1/-2)", "note": "Its own record has further notes.", "HSE06": 0.0, "r²SCAN": 0.02}]}]}